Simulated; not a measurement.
{"material": "amorphous Al₆₂Si₃₈ oxide", "family": "silicate glasses and oxynitrides", "design": {"base": "Al", "second": "Si", "second_percent": 38, "third": null, "third_percent": 0, "fourth": null, "fourth_percent": 0, "nitrogen": 0}, "nominal_atomic_percent": {"Al": 23.05, "O": 62.83, "Si": 14.13}, "method": "One cell of this glass, which learned potentials quenched from the melt and DFT then relaxed. One cell's values scatter about the glass's. Springs kept the hot anions from pairing. So fast a quench leaves more disorder than a real glass has, and the composition may really crystallise or unmix. VASP then calculated the cells in r²SCAN+rVV10 at one k-point, without spin. A cell counts as relaxed if no force is over 0.15 eV/Å. A learned potential proposes how the ions follow a strain or a field, and directions in which it slides are pinned. That can leave one cell's modulus a fifth too high. The moduli are Voigt's averages, an upper bound. Neighbours are counted within 1.32 times the cation's usual distance to its three nearest anions, and their means are over the cations. The mean bond length averages each kind of bond's median. The formation energy is from the elements' crystals and molecules, whose runs had their own cutoff and k-meshes, with no correction. The electrons' responses are plain r²SCAN's. The spectrum is of independent electrons on a finer mesh, with the empty bands raised by HSE06's shift. Tauc's line is fitted where α is 30,000 to 200,000 per cm, and no gap is given where it ends well below the cells' lowest transitions. The index is at 633 nm, from ε∞ in a finite field, with that spectrum's dispersion.", "check_against_measurements": {"summary": "Against measurements on dense films and bulk glasses of oxides and oxynitrides, this method's mean error, and its root-mean-square error in a change, were: density 1% low and 5% (45 cases); Young's modulus 18% low and 21% (29 cases); index 1% high and 3% (34 cases); dielectric constant κ 3% low and 37% (76 cases); Tauc gap 13% low and 23% (31 cases, and 1 with no value). Over amorphous materials of all sorts, they were 1% high and 2% for 50 bond lengths, and 1% high and 13% for 53 coordination numbers. No formation energy or thermal conductivity was compared.", "properties": {"density": {"bar": "met", "least_change_taken_as_resolved": "12%"}, "Young's modulus": {"bar": "missed, with an error in a change of 21% (23% among films), against a bar of 11% and 64% for predicting no change", "least_change_taken_as_resolved": "26%"}, "refractive index": {"bar": "missed, with an error in a change of 4.1% among films, against a bar of 3.5% and 19% for predicting no change", "least_change_taken_as_resolved": "7%"}, "dielectric constant κ": {"bar": "missed, with an error in a change of 37% (45% among films), against a bar of 15% and 90% for predicting no change", "least_change_taken_as_resolved": "45%"}, "Tauc gap": {"bar": "missed, with an error in a change of 23%, against a bar of 9% and 39% for predicting no change", "least_change_taken_as_resolved": "26%"}, "mean bond length": {"bar": "missed, with an error in a change of 2.7% among films, against a bar of 2% and 22% for predicting no change", "least_change_taken_as_resolved": "4%"}, "mean coordination number": {"bar": "missed, with an error in a change of 13% (15% among films), against a bar of 10% and 69% for predicting no change", "least_change_taken_as_resolved": "17%"}}}, "atoms_in_the_cell": {"Al": 24, "O": 64, "Si": 14}, "density_g_per_cm3": 2.856, "youngs_modulus_gpa": 129.154, "mean_coordination": 4.368, "mean_bond_length_angstrom": 1.735, "formation_energy_ev_per_atom": -3.105, "static_dielectric_constant": 6.43, "refractive_index": 1.607, "tauc_gap_ev": 6.148, "bulk_modulus_gpa": 73.605, "shear_modulus_gpa": 53.478, "electronic_dielectric_constant": 2.55, "hse06_gap_between_levels_at_gamma_ev": 5.796, "failures": [], "structure_from_the_learned_potential": {"cubic_cell_side_angstrom": 10.646, "positions_angstrom": {"Al": [[3.387, 1.434, 0.25], [0.063, 7.686, 5.106], [9.725, 3.906, 1.401], [3.509, 3.689, 5.302], [9.562, 9.475, 2.899], [7.095, 2.11, 1.474], [4.665, 5.291, 8.077], [9.384, 4.692, 5.097], [1.653, 1.091, 5.523], [6.678, 3.5, 4.237], [4.076, 4.657, 0.082], [0.607, 0.648, 0.551], [8.332, 6.276, 3.202], [4.543, 3.688, 2.573], [9.743, 6.946, 1.104], [7.851, 3.981, 7.828], [7.756, 6.514, 9.612], [1.665, 9.504, 9.531], [6.268, 10.508, 0.08], [3.036, 2.648, 7.828], [1.464, 10.128, 3.355], [2.797, 7.178, 8.826], [2.73, 9.036, 6.418], [5.788, 7.753, 4.3]], "O": [[6.65, 1.411, 4.523], [9.021, 7.873, 2.392], [5.657, 0.878, 6.821], [4.757, 5.339, 1.615], [2.374, 4.548, 0.245], [4.723, 8.035, 1.524], [2.849, 2.177, 6.1], [0.054, 9.61, 10.299], [4.177, 2.916, 0.946], [0.077, 10.495, 2.045], [7.102, 7.06, 5.297], [6.257, 3.187, 2.525], [8.102, 4.909, 9.261], [8.636, 5.255, 6.632], [1.805, 7.585, 5.661], [5.297, 4.102, 9.527], [5.926, 9.993, 9.041], [9.084, 7.602, 10.212], [8.985, 9.636, 8.437], [1.33, 6.243, 9.054], [10.348, 1.671, 10.128], [9.553, 8.328, 6.238], [2.967, 3.193, 3.387], [2.823, 8.449, 10.391], [1.266, 1.325, 3.82], [9.578, 2.988, 7.986], [8.004, 4.669, 3.993], [9.916, 6.245, 4.41], [4.369, 9.276, 6.932], [2.263, 10.152, 5.162], [0.391, 1.039, 6.696], [7.975, 9.905, 0.23], [2.094, 0.422, 10.089], [3.987, 3.957, 7.168], [10.039, 3.136, 5.446], [0.397, 3.601, 2.523], [7.025, 9.428, 6.669], [10.564, 4.239, 10.322], [4.133, 1.882, 9.094], [7.771, 7.373, 7.911], [8.354, 10.253, 3.788], [6.246, 5.442, 7.348], [7.121, 3.258, 5.986], [4.993, 4.028, 4.397], [4.223, 7.151, 4.736], [8.449, 1.131, 6.497], [6.851, 2.551, 8.219], [6.54, 6.821, 2.872], [2.008, 8.743, 8.025], [0.26, 8.952, 3.936], [3.567, 6.593, 7.213], [4.056, 6.122, 9.546], [6.56, 6.774, 0.169], [2.647, 9.532, 2.237], [2.474, 5.092, 5.22], [1.891, 1.725, 1.388], [1.518, 2.984, 8.582], [8.936, 5.485, 1.656], [6.589, 0.484, 2.036], [5.838, 9.454, 3.987], [8.695, 2.579, 1.407], [0.708, 6.469, 0.929], [4.432, 10.498, 0.587], [6.335, 1.694, 10.539]], "Si": [[5.664, 6.719, 1.475], [5.674, 2.54, 9.301], [6.933, 1.651, 6.206], [9.128, 9.273, 9.989], [9.798, 2.03, 6.593], [1.591, 2.576, 2.757], [0.066, 2.929, 9.25], [3.06, 6.496, 5.631], [5.685, 10.01, 7.454], [3.617, 9.109, 1.054], [8.406, 8.814, 7.201], [6.826, 0.003, 3.59], [7.386, 6.314, 6.664], [1.162, 5.444, 10.426]]}}, "structure_relaxed_by_dft": {"cubic_cell_side_angstrom": 10.628, "positions_angstrom": {"Al": [[3.379, 1.431, 0.25], [0.069, 7.674, 5.099], [9.705, 3.904, 1.401], [3.514, 3.672, 5.296], [9.538, 9.478, 2.905], [7.084, 2.109, 1.467], [4.665, 5.284, 8.063], [9.389, 4.681, 5.081], [1.647, 1.083, 5.512], [6.679, 3.484, 4.235], [4.071, 4.641, 0.079], [0.602, 0.649, 0.548], [8.317, 6.273, 3.205], [4.545, 3.687, 2.571], [9.734, 6.949, 1.113], [7.833, 3.975, 7.791], [7.753, 6.49, 9.593], [1.655, 9.484, 9.513], [6.256, 10.487, 0.088], [3.025, 2.648, 7.817], [1.455, 10.116, 3.349], [2.794, 7.163, 8.803], [2.724, 9.013, 6.402], [5.781, 7.747, 4.29]], "O": [[6.631, 1.433, 4.537], [9.004, 7.873, 2.396], [5.619, 0.874, 6.811], [4.75, 5.331, 1.611], [2.369, 4.536, 0.247], [4.715, 8.021, 1.523], [2.839, 2.171, 6.092], [0.055, 9.588, 10.293], [4.175, 2.909, 0.941], [0.068, 10.49, 2.044], [7.098, 7.06, 5.28], [6.258, 3.193, 2.517], [8.087, 4.882, 9.241], [8.634, 5.249, 6.611], [1.802, 7.564, 5.648], [5.292, 4.088, 9.502], [5.911, 9.97, 9.035], [9.066, 7.589, 10.2], [8.962, 9.636, 8.432], [1.328, 6.222, 9.021], [10.321, 1.658, 10.097], [9.549, 8.314, 6.237], [2.969, 3.19, 3.376], [2.819, 8.43, 10.368], [1.263, 1.327, 3.811], [9.556, 2.983, 7.963], [8.001, 4.657, 3.984], [9.905, 6.24, 4.397], [4.362, 9.237, 6.921], [2.266, 10.131, 5.146], [0.39, 1.016, 6.69], [7.956, 9.891, 0.248], [2.091, 0.419, 10.067], [3.993, 3.944, 7.156], [10.035, 3.119, 5.429], [0.395, 3.612, 2.522], [7.012, 9.415, 6.659], [10.539, 4.234, 10.31], [4.118, 1.872, 9.075], [7.763, 7.363, 7.904], [8.334, 10.256, 3.801], [6.243, 5.433, 7.331], [7.127, 3.275, 5.991], [4.994, 4.017, 4.397], [4.221, 7.124, 4.716], [8.428, 1.122, 6.491], [6.834, 2.523, 8.178], [6.536, 6.817, 2.866], [2.008, 8.726, 8.008], [0.251, 8.951, 3.941], [3.565, 6.573, 7.194], [4.047, 6.106, 9.531], [6.55, 6.758, 0.159], [2.632, 9.519, 2.23], [2.462, 5.062, 5.217], [1.887, 1.727, 1.38], [1.508, 2.99, 8.563], [8.925, 5.485, 1.653], [6.565, 0.495, 2.044], [5.816, 9.45, 3.992], [8.689, 2.566, 1.398], [0.717, 6.476, 0.923], [4.424, 10.483, 0.589], [6.334, 1.686, 10.514]], "Si": [[5.658, 6.707, 1.47], [5.663, 2.523, 9.277], [6.91, 1.669, 6.242], [9.109, 9.259, 9.981], [9.781, 2.014, 6.578], [1.587, 2.579, 2.751], [0.052, 2.927, 9.23], [3.055, 6.47, 5.612], [5.67, 9.987, 7.445], [3.607, 9.093, 1.051], [8.398, 8.806, 7.194], [6.803, 0.023, 3.603], [7.385, 6.309, 6.647], [1.159, 5.436, 10.405]]}}, "run_times": ["melt and quench on the learned potential PET-MAD-S 1.6, 3 runs (97 atoms): 4,345 to 4,483 s each on 4 vCPUs (Intel Xeon).", "r²SCAN+rVV10 relaxation in VASP, 6 runs (97 to 102 atoms): 264 to 359 s each on 16 vCPUs (AMD EPYC, Intel Xeon).", "r²SCAN response to a field in VASP, 4 runs (97 to 102 atoms): 724 to 1,826 s each on 16 vCPUs (AMD EPYC, Intel Xeon).", "r²SCAN response to a field in VASP (again, by damped steps, as the Born charges had missed their sum rule) (97 atoms): 860 s on 16 vCPUs (AMD EPYC).", "r²SCAN+rVV10 force constants in VASP, 4 runs (97 to 102 atoms): 426 to 778 s each on 16 vCPUs (AMD EPYC).", "r²SCAN+rVV10 elastic constants in VASP, 6 runs (97 to 102 atoms): 532 to 1,011 s each on 16 vCPUs (AMD EPYC, Intel Xeon).", "HSE06 levels in VASP, 4 runs (97 to 102 atoms): 115 to 125 s each on 16 vCPUs (AMD EPYC, Intel Xeon).", "r²SCAN optical spectrum in VASP, 4 runs (97 to 102 atoms): 314 to 638 s each on 16 vCPUs (AMD EPYC, Intel Xeon).", "melt and quench on the learned potential PET-MAD-S 1.6 (with VASP's single points, to correct its pressure), 3 runs (102 atoms): 2,758 to 7,194 s each on 4 vCPUs (AMD EPYC, Intel Xeon)."]}